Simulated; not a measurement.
{"formula": "Ni8CuB2", "space_group": "C2/m", "property": "magnetic ground state among collinear orders", "method": {"name": "r²SCAN", "program": "dft", "known_error": "On metals of V to Ni other than oxides and halides in our tests, it told rightly whether a magnet has a net moment or is an antiferromagnet in 82 of 96, made strong magnets' net moments 14% too large on average, and gave moments to 13 of 22 that have no magnetic order. Its competing phases and elements may have used any of our builds. Put on one zero, their energies agreed within 0.13 meV per atom in nine of ten, but about one magnetic run in fifty ended in another state."}, "notes": ["The moments are spins alone, and a site's is that within a sphere whose radius is about 0.4 of its atom's shortest bond.", "A label such as Ni1 counts that element's sites, in the structure's order.", "Moments that are too large can reverse the polarisation's sign, as they do in iron.", "In our tests r²SCAN made most magnetic metals' net moments too large, a few by over half. A weak moment can be several times too large, and even a large one may not be real."], "caution": "Some of these results are doubtful; see the notes after them.", "structure": {"cell": {"a": 6.249, "b": 9.206, "c": 3.893, "beta": 104.94}, "sites": [["Ni", "4g", 0, 0.2534, 0], ["Ni", "4i", 0.3933, 0, 0.2022], ["Ni", "8j", 0.2007, 0.1296, 0.5885], ["Cu", "2a", 0, 0, 0], ["B", "4h", 0, 0.3155, 0.5]], "relaxed_in": "r²SCAN", "starting_structure": "a calculated one from the Alexandria database"}, "values": {"magnetic_order": "ferromagnetic", "kind_of_order_is_decided_in_this_method": false, "net_moment_μB_per_formula_unit": 0.79, "magnetisation_T": 0.085, "site_moments_μB": {"Ni1": 0.1, "Ni2": 0.09, "Ni3": 0.12}, "spin_polarisation_at_fermi_level_percent": -41, "list_of_orders": [{"order": "parallel spins", "energy_meV_per_magnetic_atom": 0}, {"order": "no moments", "energy_meV_per_magnetic_atom": 0.1}]}, "ground_state": {"method": "r²SCAN", "program": "dft", "energy_above_hull_meV_per_atom": 107}, "notes_on_the_results": {"notes": ["By their coarse meshes of k-points, the list's energies can be several meV off.", "The polarisation is averaged over about 0.1 eV, and is negative since it favours the minority spin.", "The magnetic order is undecided, since the lowest states are too close to rank with confidence. One of them has no moments, and the values are for another. DFT often gives a metal weak moments that the real one lacks, so this one's may not be real.", "No state is clearly lower than this one, of those found from 18 collinear starts. The list's distances and energies, per Ni, are from rougher runs with fewer k-points, on the structure relaxed from parallel spins. With the two compared states relaxed and with the full k-points, the best other state lies within 0.1 meV per Ni of it. One rougher run, whose opposed spins are slight within the atomic spheres, ended level with parallel spins, and isn't counted among the other states."]}}